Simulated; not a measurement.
{"formula": "GdPS4", "space_group": "I4_1/acd", "property": "magnetic ordering temperature, exchange couplings and magnons", "method": {"name": "r²SCAN fit to collinear orders' energies, with a classical Monte Carlo", "program": "The DFT code and UppASD 6.0.2", "known_error": "Our tests had too few crystals with such spins to give its error."}, "notes": ["These values belong to the calculated collinear order, which may well not be the real one, and another order would have others.", "The couplings are from the energies of collinear orders, with the relaxed crystal held. 11 runs were made, in cells of up to 48 atoms. The k-meshes have 16 points.", "The magnons are from linear spin-wave theory without anisotropy.", "The Curie–Weiss temperature is much rougher than an ordering temperature, and can have the wrong sign where couplings compete.", "A coupling's neighbours are the number of such pairs that an atom of its first site has, on average.", "With the same couplings, quantum spins S would have mean-field and Curie–Weiss temperatures (S + 1)/S times as large as these classical ones.", "The model leaves out the spins' dipolar energy, which matters where they order at a few kelvin.", "An element's sites are numbered as they come in the structure.", "The remaining notes are on the crystal's structure and ground state.", "The gap in r²SCAN is typically 20 to 30% too narrow, by our tests.", "r²SCAN can choose the wrong magnetic order, or give one to a crystal that really has none."], "caution": "The crystal's structure or ground state is in some doubt; see the notes after the results.", "structure": {"origin_choice": 2, "cell": {"a": 10.809, "c": 19.174}, "sites": [["Gd", "8a", 0, 0.25, 0.375], ["Gd", "8b", 0, 0.25, 0.125], ["P", "16e", 0.0375, 0, 0.25], ["S", "32g", 0.0664, 0.0035, 0.8385], ["S", "32g", 0.0896, 0.1133, 0.0029]], "relaxed_in": "r²SCAN", "starting_structure": "a measured one from the Crystallography Open Database"}, "values": {"neel_temperature_K": 4.4, "mean_field_temperature_K": 5.9, "curie_weiss_temperature_K": -2.4, "model_keeps_the_order": true, "magnon_bandwidth_meV": 0.57, "fastest_magnon_speed_km_per_s": 0.18, "mean_spins_with_what_they_induce_μB": {"Gd1": 7.0, "Gd2": 7.0}, "chief_couplings": [{"pair": "Gd1–Gd2", "distance_Å": 4.79, "neighbours": 2, "spins": "parallel", "J_meV": 0.23}, {"pair": "Gd1–Gd2", "distance_Å": 5.4, "neighbours": 4, "spins": "opposed", "J_meV": -0.24}, {"pair": "Gd1–Gd1", "distance_Å": 7.22, "neighbours": 4, "spins": "opposed", "J_meV": -0.04}, {"pair": "Gd1–Gd1", "distance_Å": 7.22, "neighbours": 4, "spins": "opposed", "J_meV": 0.0}, {"pair": "Gd1–Gd1", "distance_Å": 7.64, "neighbours": 4, "spins": "parallel", "J_meV": 0.0}, {"pair": "Gd2–Gd2", "distance_Å": 7.22, "neighbours": 4, "spins": "opposed", "J_meV": -0.02}, {"pair": "Gd2–Gd2", "distance_Å": 7.22, "neighbours": 4, "spins": "opposed", "J_meV": 0.0}]}, "ground_state": {"method": "r²SCAN", "program": "dft", "energy_above_hull_meV_per_atom": 0, "magnetic_order": "antiferromagnetic", "kind_of_order_is_decided_in_this_method": false}, "notes_on_the_results": {"notes": ["They are fitted to E = −Σ J e·e over pairs of unit vectors, so a positive J favours parallel spins. There are 7 couplings, out to 7.6 Å, which take in those of longer bonds. The fit has no separate term for one bond within that reach, at 7.64 Å, so its coupling is either missing or taken in by others. The fit misses the energies by 0.00 meV per spin, where those energies span 1.4 meV per spin.", "All of one atom's couplings add up to: Gd1 +1.59, Gd2 +1.46 meV. In such a sum each counts as positive where it favours this order. In the model, parallel spins lie 1.1 meV per spin above this order, with the structure held.", "In the model this order is stable against every small turn, so no spiral, canting or other order lies lower.", "The remaining notes are on the crystal's structure and ground state.", "Learned potentials relaxed some other structures of this formula and put them higher, and DFT didn't calculate them, so one may still be lower.", "The magnetic order is undecided, since the lowest states are too close to rank with confidence.", "The gap depends on the order: in r²SCAN and on the same k-points, another state, with a net moment of 1.8 μB per formula unit, has a gap that is 0.06 eV narrower."]}, "run_times": {"this_property": ["r²SCAN single point, 11 runs (48 atoms, 16 k-points, spin-polarised): 17 to 34 s each on 16 vCPUs (AMD EPYC), summing to 4.3 min.", "UppASD, classical Heisenberg Monte Carlo temperature scan with the model's ground state and spin waves (8 spins and 64 couplings per cell, supercells of some thousands of spins): 34 s on 16 vCPUs (AMD EPYC).", "Together these used 78 vCPU-minutes."]}}